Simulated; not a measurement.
{"formula": "Ba2YbSeO6", "space_group": "Fm-3m", "property": "refractive index and optical absorption", "method": {"name": "r²SCAN by independent particles, moved to HSE06's gap, without excitons, local fields, phonons or spin–orbit coupling", "program": "dft"}, "notes": ["The remaining notes are on the crystal's structure and ground state.", "r²SCAN binds trivalent Yb too weakly, by about 0.6 eV for each Yb atom beyond its usual error, and divalent YbCl₂ by 0.4, in our tests against measurement. It also puts Yb's filled 4f levels too high, which narrows the gap of a compound of divalent Yb or closes it.", "The ground state's band edges weren't searched for again with spin–orbit coupling, so its gap with that may be too wide. The ground state's two gaps alone don't show whether spin–orbit coupling has inverted the bands.", "Beside the open 4f shell of trivalent Ce, Eu or Yb, the gap in r²SCAN usually opens at the 4f levels, and was 4 to 8 times too narrow in our tests on five oxides.", "r²SCAN can choose the wrong magnetic order, or give one to a crystal that really has none."], "caution": "Some of these results are doubtful; see the notes after them.", "structure": {"cell": {"a": 8.272}, "sites": [["Ba", "8c", 0.25, 0.25, 0.25], ["Yb", "4a", 0, 0, 0], ["Se", "4b", 0.5, 0.5, 0.5], ["O", "24e", 0.2681, 0, 0]], "relaxed_in": "r²SCAN", "starting_structure": "a calculated one from the Alexandria database"}, "values": {"refractive_index_at_589_nm": null, "onset_of_direct_absorption_at_1_per_μm_eV": null}, "ground_state": {"method": "r²SCAN", "program": "dft", "energy_above_hull_meV_per_atom": 101, "magnetic_order": "antiferromagnetic"}, "notes_on_the_results": {"notes": ["The unshifted direct gap is under 0.15 eV. The dipoles grow as one over that gap, and a shift doesn't shrink them, so the absorption near the edge can be far too high. So none of the figures in these notes is given as a value.", "Optical spectrum by independent particles, in the DFT code with r²SCAN, without excitons, local fields, phonons or spin–orbit coupling. Every transition is moved up by 1.88 eV, which makes the least direct gap 1.99 eV, as in HSE06. The band gap in HSE06 is 1.96 eV, and without phonons nothing is absorbed between the two.", "The transition across r²SCAN's least direct gap is weak: its Kane energy 2|p|²/m is 0.02 eV, as a mean over polarisations. No transition at that point up to 3.0 eV higher has a mean Kane energy of 1 eV. But absorption is strong just above that gap, from transitions at other k-points, so this one doesn't describe the edge, which is given no Kane energy.", "Averaged over polarisations, absorption reaches 1 per μm (10⁴ cm⁻¹) at 1.99 eV, which is 0.03 eV above the band gap of 1.96 eV, and 10 per μm at 2.00 eV. At 589 nm (2.10 eV) it is 59 per μm.", "The polarisations' onsets lie close together: their spread, from where one reaches 1 per μm to where all do, is 0.04 eV.", "Up to 9 eV, the mean ε₂, smoothed by 0.1 eV, has 6 peaks, of which the lowest in energy and the most prominent are 16 at 2.2 eV, 1.0 at 2.9 eV, 4.1 at 3.6 eV and 2.6 at 6.4 eV.", "With the ions held, the mean permittivity is 6.40 in the static limit, for a long-wave index of 2.53 and a birefringence of 0.635. At 589 nm the mean refractive index is 4.08, with a birefringence of 2.749. That photon's energy lies above the direct gap, so the index there is the real part of a complex one, and can change fast with the wavelength. The mean index doesn't rise from 656 nm to 486, where it is 3.68 and 0.01, so it has no Abbe number.", "Sunlight (AM1.5G) offers 15.5 mA/cm² above the band gap of 1.96 eV, of which a film 500 nm thick on a mirror, with no reflection at its front, absorbs 13.1. With only the radiative loss of a perfect absorber with that gap, the film's efficiency would be 20.1%.", "The shift exceeds the gap that it corrects, so the strength of the absorption near the edge is uncertain. In a magnet one shift for all transitions is crude, and those within an ion's own shell, which colour many such crystals, are missing. Its magnetic order, with its orbitals, has less symmetry than the given structure, and so adds to any difference between polarisations. Domains, or warmth, would average that part out. r²SCAN misplaces the f levels of Yb, so the transitions from or to them are unreliable.", "The order of its spins splits polarisations that the given structure makes alike, so the spread of the onsets is unsure, and the birefringence may owe something to that order.", "The remaining notes are on the crystal's structure and ground state.", "In its magnetic order, a distortion shifts atoms by up to 0.09 Å, which is averaged out in the structure that is given."], "on_the_method": {"known_error": "Our tests don't cover a spectrum that fails its checks."}}, "run_times": {"this_property": ["HSE06 single point with band energies, with its SCF unconverged, 2 runs (40 atoms, 12 k-points, spin-polarised): 92 s (bands at 1 k-point) and 2.5 min (bands at 7 k-points) on 32 vCPUs.", "HSE06 single point with band energies, 2 runs (40 atoms, 12 k-points, spin-polarised): 11 min (bands at 1 k-point) and 14 min (bands at 7 k-points) on 32 vCPUs (AMD EPYC).", "r²SCAN single point with independent-particle optics, 2 runs (40 atoms, 80 k-points, spin-polarised): 7.8 min (1 k-point for the optics, 106 empty bands) and 52 min (181 empty bands, k·p interpolation between the k-points) on 16 vCPUs (AMD EPYC).", "Together these used 32 vCPU-hours."]}}